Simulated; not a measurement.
{"material": "AuZn on 3C-SiC(001)", "family": "contacts to silicon carbide", "design": {"semiconductor": "3C-SiC", "face": "(001)", "contact": "AuZn"}, "name": "AuZn on 3C-SiC(001)", "semiconductor": "3C-SiC", "semiconductor_face": "(001)", "contact": "AuZn", "contact_structure": "relaxed from COD 1510322", "contact_space_group": "Pm-3m", "spin": "none, so any magnetic order is left out", "terminating_element": null, "segregated_element": null, "method": "Periodic cells of alternating semiconductor and contact, each with two interfaces and its own orientation of the contact, which takes the strain. The learned potential PET-MAD chose each cell's endings and arrangement. Our DFT code then relaxed all but the semiconductor's middle in r²SCAN (PAW, 480 eV). A barrier joins r²SCAN's Fermi level to the bulk's HSE06 band edges through the electrostatic potential in that middle, with spin–orbit coupling in the valence edge. It and the interface energy are means of the cell's two interfaces. The interface energy is against the bulk semiconductor and the strained contact, whose strain energy is the learned potential's, at the chemical potentials given, which are in the middle of any range that is left free, and against the pure element for any added atoms. That with no reservoir has each cell at the potentials that favour it least, of those that the two crystals allow. A relaxation has settled once its forces are under 0.12 eV/Å and the next step promises under 0.03 eV, or once they are under 0.35 eV/Å and two steps have gained under 0.03 eV.", "check_against_measurements": {"summary": "This method failed its comparison with measurements on such contacts. Against 8 published barriers of cleanly laid or reacted contacts on bare 6H-SiC, it was 0.39 eV off (root mean square), and 0.18 eV too high on average. Seven more, on oxygen-covered 3C-SiC, were 0.71 eV too low. Over all 15, the difference between two contacts was 0.51 eV off, which is worse than the 0.41 eV of predicting none, and had the right sign in only 12 of 23 pairs that differ by 0.2 eV or more. Most compounds, and interface energies, are unchecked. The calculated gaps are 0.11 to 0.14 eV under the measured ones in Hara's thesis (Kyoto University). So these values are this method's, and aren't known to be a real contact's.", "properties": {}}, "notes": ["with one cell, the barrier is that of the arrangement found, and another search could give a different one", "every interface is clean and at 0 K; the search lets the outer 3 to 4 Å of each crystal mix, which for a reactive metal can take up most or all of the contact, as that may be only 11 Å thick", "the search is short and can miss the lowest arrangement, and the barriers have no image lowering or band bending", "the k-mesh is shifted to leave out the zone's centre, so states at a band's very edge aren't sampled; a negative barrier means that the Fermi level lies in the band, and its size is rough", "VASP supplied the band edges' small steps from the k-mesh to the true extrema, and the spin–orbit shift"], "electron_barrier_eV": 0.15, "hole_barrier_eV": 2.07, "hse06_band_gap_eV": 2.22, "interface_energy_J_per_m2": 0.97, "interface_energy_with_no_reservoir_J_per_m2": 1.46, "values_are": "means over the cells", "cells_without_a_result": 0, "barrier_standard_error_eV": 0.27, "barrier_standard_error_is": "from the 0.27 eV by which such a contact's cells usually scatter", "chemical_potentials_against_the_elements_eV": {"Si": -0.36, "C": -0.36, "Au": -0.22, "Zn": -0.22}, "cells": [{"contact_face": "(100)", "contact_strains_percent": [-2.2, -2.2], "area_angstrom2": 37.9, "formula": "C36Au20Si40Zn16", "electron_barrier_eV": 0.15, "hole_barrier_eV": 2.07, "interface_energy_J_per_m2": 0.97, "k_mesh": [4, 4, 1], "largest_force_eV_per_angstrom": 0.095, "relaxation_settled": true, "thickest_mixed_layer_angstrom": 0.0, "contact_atoms": 36, "contact_atoms_over_3.6_angstrom_from_the_semiconductors": 28, "structure_from_the_learned_potential": {"lattice_angstrom": [[6.157, 0.0, 0.0], [0.0, 6.157, 0.0], [-3.066, -3.094, 36.483]], "species": ["Au", "Au", "Au", "Au", "Zn", "Zn", "Zn", "Zn", "Au", "Au", "Au", "Au", "Si", "Si", "Si", "Si", "C", "C", "C", "C", "Si", "Si", "Si", "Si", "C", "C", "C", "C", "Si", "Si", "Si", "Si", "C", "C", "C", "C", "Si", "Si", "Si", "Si", "C", "C", "C", "C", "Si", "Si", "Si", "Si", "C", "C", "C", "C", "Si", "Si", "Si", "Si", "C", "C", "C", "C", "Si", "Si", "Si", "Si", "C", "C", "C", "C", "Si", "Si", "Si", "Si", "C", "C", "C", "C", "Si", "Si", "Si", "Si", "C", "C", "C", "C", "Si", "Si", "Si", "Si", "Au", "Au", "Au", "Au", "Zn", "Zn", "Zn", "Zn", "Au", "Au", "Au", "Au", "Zn", "Zn", "Zn", "Zn", "Au", "Au", "Au", "Au", "Zn", "Zn", "Zn", "Zn"], "cartesian_positions_angstrom": [[3.081, 4.621, -15.505], [3.081, 1.542, -15.505], [0.003, 1.542, -15.505], [0.003, 4.621, -15.505], [4.62, 3.083, -13.883], [1.542, 3.083, -13.883], [1.542, 6.162, -13.883], [4.62, 6.162, -13.883], [0.002, 4.623, -12.23], [0.002, 1.544, -12.23], [3.081, 4.623, -12.23], [3.081, 1.544, -12.23], [1.54, 4.624, -10.344], [4.619, 4.624, -10.344], [1.54, 1.545, -10.344], [4.619, 1.545, -10.344], [1.539, 3.084, -9.266], [1.538, 0.006, -9.266], [4.617, 0.005, -9.266], [4.617, 3.084, -9.266], [6.157, 3.083, -8.168], [3.078, 0.004, -8.168], [-0.0, 0.004, -8.168], [3.078, 3.083, -8.168], [-0.002, 4.621, -7.089], [3.078, 4.621, -7.089], [-0.001, 1.543, -7.088], [3.077, 1.542, -7.088], [1.539, 1.542, -5.986], [4.617, 4.62, -5.987], [4.617, 1.541, -5.988], [1.539, 4.62, -5.988], [1.539, 0.001, -4.905], [1.539, 3.081, -4.905], [4.617, 0.002, -4.905], [4.618, 3.08, -4.905], [3.079, 3.079, -3.81], [3.079, 0.0, -3.81], [6.157, 3.079, -3.81], [6.157, 0.0, -3.81], [3.079, 4.618, -2.721], [3.079, 1.539, -2.721], [6.157, 4.618, -2.721], [6.157, 1.539, -2.721], [4.618, 1.539, -1.633], [4.618, 4.618, -1.633], [1.539, 1.539, -1.633], [1.539, 4.618, -1.633], [4.618, 3.079, -0.544], [4.618, 0.0, -0.544], [1.539, 3.079, -0.544], [1.539, 0.0, -0.544], [0.0, 0.0, 0.544], [0.0, 3.079, 0.544], [3.079, 0.0, 0.544], [3.079, 3.079, 0.544], [0.0, 1.539, 1.633], [0.0, 4.618, 1.633], [3.079, 1.539, 1.633], [3.079, 4.618, 1.633], [1.539, 4.618, 2.721], [1.539, 1.539, 2.721], [4.618, 4.618, 2.721], [4.618, 1.539, 2.721], [1.539, 0.0, 3.81], [1.539, 3.079, 3.81], [4.618, 0.0, 3.81], [4.618, 3.079, 3.81], [3.079, 3.077, 4.893], [3.079, -0.002, 4.894], [6.157, 3.077, 4.893], [6.157, -0.002, 4.893], [6.157, 1.537, 5.993], [6.158, 4.616, 5.993], [3.079, 4.616, 5.993], [3.079, 1.538, 5.994], [1.54, 1.535, 7.073], [4.619, 4.613, 7.073], [4.618, 1.535, 7.074], [1.54, 4.614, 7.073], [1.54, -0.004, 8.171], [1.54, 3.074, 8.171], [4.619, 6.152, 8.171], [4.618, 3.075, 8.171], [6.159, 6.151, 9.248], [0.002, 3.073, 9.248], [3.08, 3.073, 9.248], [3.081, 6.151, 9.248], [0.005, 1.532, 11.134], [0.005, 4.611, 11.134], [3.084, 1.532, 11.134], [3.084, 4.611, 11.134], [4.628, 3.071, 12.784], [1.549, 3.071, 12.784], [4.628, 6.15, 12.784], [1.549, 6.15, 12.784], [3.09, 4.609, 14.408], [3.09, 1.531, 14.408], [0.011, 4.609, 14.408], [0.011, 1.531, 14.408], [4.63, 6.15, 16.044], [4.63, 3.072, 16.044], [1.552, 6.15, 16.044], [1.552, 3.072, 16.044], [3.092, 4.607, 17.693], [3.092, 1.529, 17.693], [0.013, 4.607, 17.693], [0.013, 1.529, 17.693], [4.633, 6.148, 19.34], [4.633, 3.07, 19.34], [1.554, 6.148, 19.34], [1.554, 3.07, 19.34]]}, "structure_relaxed_in_r2scan": {"lattice_angstrom": [[6.157, 0.0, 0.0], [0.0, 6.157, 0.0], [-3.067, -3.09, 36.474]], "species": ["Au", "Au", "Au", "Au", "Zn", "Zn", "Zn", "Zn", "Au", "Au", "Au", "Au", "Si", "Si", "Si", "Si", "C", "C", "C", "C", "Si", "Si", "Si", "Si", "C", "C", "C", "C", "Si", "Si", "Si", "Si", "C", "C", "C", "C", "Si", "Si", "Si", "Si", "C", "C", "C", "C", "Si", "Si", "Si", "Si", "C", "C", "C", "C", "Si", "Si", "Si", "Si", "C", "C", "C", "C", "Si", "Si", "Si", "Si", "C", "C", "C", "C", "Si", "Si", "Si", "Si", "C", "C", "C", "C", "Si", "Si", "Si", "Si", "C", "C", "C", "C", "Si", "Si", "Si", "Si", "Au", "Au", "Au", "Au", "Zn", "Zn", "Zn", "Zn", "Au", "Au", "Au", "Au", "Zn", "Zn", "Zn", "Zn", "Au", "Au", "Au", "Au", "Zn", "Zn", "Zn", "Zn"], "cartesian_positions_angstrom": [[3.08, 4.62, -15.469], [3.079, 1.542, -15.47], [0.001, 1.542, -15.469], [0.001, 4.62, -15.469], [4.618, 3.081, -13.881], [1.54, 3.081, -13.881], [1.54, 6.16, -13.881], [4.618, 6.16, -13.881], [0.001, 4.62, -12.248], [0.001, 1.542, -12.248], [3.079, 4.62, -12.248], [3.079, 1.541, -12.248], [1.54, 4.619, -10.351], [4.618, 4.619, -10.351], [1.54, 1.541, -10.351], [4.618, 1.541, -10.351], [1.539, 3.08, -9.274], [1.54, 0.001, -9.274], [4.618, 0.001, -9.274], [4.618, 3.08, -9.274], [6.157, 3.079, -8.184], [3.079, 0.001, -8.184], [0.0, 0.001, -8.184], [3.079, 3.079, -8.184], [-0.0, 4.618, -7.087], [3.078, 4.618, -7.087], [-0.001, 1.54, -7.087], [3.078, 1.54, -7.087], [1.539, 1.54, -5.994], [4.617, 4.618, -5.995], [4.617, 1.54, -5.994], [1.539, 4.618, -5.994], [1.539, 0.0, -4.901], [1.539, 3.079, -4.901], [4.618, -0.0, -4.901], [4.618, 3.079, -4.901], [3.079, 3.079, -3.81], [3.079, 0.0, -3.81], [6.157, 3.079, -3.81], [6.157, 0.0, -3.81], [3.079, 4.618, -2.721], [3.079, 1.539, -2.721], [6.157, 4.618, -2.721], [6.157, 1.539, -2.721], [4.618, 1.539, -1.633], [4.618, 4.618, -1.633], [1.539, 1.539, -1.633], [1.539, 4.618, -1.633], [4.618, 3.079, -0.544], [4.618, 0.0, -0.544], [1.539, 3.079, -0.544], [1.539, 0.0, -0.544], [0.0, 0.0, 0.544], [0.0, 3.079, 0.544], [3.079, 0.0, 0.544], [3.079, 3.079, 0.544], [0.0, 1.539, 1.633], [0.0, 4.618, 1.633], [3.079, 1.539, 1.633], [3.079, 4.618, 1.633], [1.539, 4.618, 2.721], [1.539, 1.539, 2.721], [4.618, 4.618, 2.721], [4.618, 1.539, 2.721], [1.539, 0.0, 3.81], [1.539, 3.079, 3.81], [4.618, 0.0, 3.81], [4.618, 3.079, 3.81], [3.079, 3.078, 4.903], [3.079, -0.001, 4.903], [6.157, 3.078, 4.903], [6.157, -0.001, 4.904], [6.158, 1.538, 5.995], [6.157, 4.617, 5.995], [3.079, 4.617, 5.994], [3.079, 1.538, 5.994], [1.54, 1.537, 7.092], [4.618, 4.616, 7.092], [4.618, 1.537, 7.092], [1.54, 4.616, 7.092], [1.54, -0.002, 8.18], [1.54, 3.076, 8.18], [4.619, 6.155, 8.18], [4.619, 3.076, 8.18], [6.158, 6.154, 9.258], [0.002, 3.075, 9.258], [3.08, 3.075, 9.258], [3.08, 6.154, 9.258], [0.005, 1.535, 11.154], [0.005, 4.614, 11.155], [3.083, 1.535, 11.154], [3.083, 4.614, 11.155], [4.625, 3.073, 12.788], [1.546, 3.073, 12.788], [4.625, 6.152, 12.788], [1.546, 6.152, 12.788], [3.088, 4.612, 14.376], [3.088, 1.534, 14.377], [0.009, 4.612, 14.376], [0.009, 1.534, 14.377], [4.628, 6.15, 16.026], [4.628, 3.072, 16.026], [1.55, 6.15, 16.026], [1.55, 3.072, 16.026], [3.09, 4.61, 17.692], [3.09, 1.531, 17.691], [0.011, 4.61, 17.692], [0.011, 1.531, 17.691], [4.63, 6.149, 19.356], [4.63, 3.07, 19.356], [1.552, 6.149, 19.356], [1.552, 3.07, 19.356]]}}], "notes_on_the_results": {"notes": ["the search could add or remove atoms at the chemical potentials given, as if from a reservoir, and the interface energy includes what that gained; had the two crystals been their only source, with pure elements left over, the same cells would give 1.46 J/m², or less if those elements reacted in turn"]}, "run_times": ["structure search with the learned potential PET-MAD, 3 runs (112 to 183 atoms): 566 to 996 s each on 16 vCPUs (AMD EPYC, Intel Xeon).", "r²SCAN relaxation in our DFT code (112 atoms): 96 s on 16 vCPUs (Intel Xeon).", "r²SCAN single point in our DFT code (112 atoms): 390 s on 16 vCPUs (Intel Xeon)."]}